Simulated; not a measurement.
{"formula": "Na4Al3Ge3O12Br", "space_group": "P-43n", "property": "piezoelectric response", "method": {"name": "r²SCAN, from the Berry phases and stresses of strained cells, the Born charges and the vibrations at Γ, at 0 K", "program": "dft", "known_error": "In our tests of r²SCAN on three crystals like wurtzite, d₃₃ was 2 to 20% from the measured one, and a soft crystal's coefficients, or those whose electrons' and atoms' parts largely cancel, can be much further off."}, "notes": ["The coefficients are the independent ones of one domain, in Voigt's notation, with x along a and y in the plane of a and b. e is for a held strain, and d for a free crystal. Both change sign in the inverted crystal.", "The remaining notes are on the crystal's structure and ground state.", "The gap in r²SCAN is typically 20 to 30% too narrow, by our tests."], "values": {"largest_longitudinal_e_C_per_m2": 0.26, "largest_longitudinal_d_pC_per_N": 4.2, "largest_shear_d_pC_per_N": 7.3, "size_of_hydrostatic_d_pC_per_N": 0.0, "largest_longitudinal_g_mV_m_per_N": 89.7, "largest_thickness_coupling_k2_percent": 1.5, "largest_shear_thickness_coupling_k2_percent": 3.5, "largest_clamped_film_e31f_C_per_m2": 0.23, "largest_harvesting_figure_GPa": 1.2, "e_C_per_m2": {"e14": 0.23}, "d_pC_per_N": {"d14": 7.3}, "elastic_constants_GPa": {"C11": 80.7, "C12": 44.9, "C44": 31.0}}, "structure": {"cell": {"a": 9.091}, "sites": [["Na", "8e", 0.1807, 0.1807, 0.1807], ["Al", "6c", 0.25, 0.5, 0], ["Ge", "6d", 0.25, 0, 0.5], ["O", "24i", 0.0704, 0.3559, 0.6447], ["Br", "2a", 0, 0, 0]], "relaxed_in": "r²SCAN", "starting_structure": "a measured one from the Crystallography Open Database"}, "ground_state": {"method": "r²SCAN", "program": "dft", "energy_above_hull_meV_per_atom": 0, "magnetic_order": "none"}, "notes_on_the_results": {"notes": ["The longitudinal e is largest in size along [111], at +0.26 C/m². Of that, −0.16 comes from the electrons with the atoms held, and +0.42 from the atoms' shifts, to which the vibration at 849 cm⁻¹ (82% O and 12% Al, by kinetic energy) gives +0.32.", "A plate's most nearly longitudinal thickness vibration has a coupling k² of up to 1.5%, with the plate's normal along [111]. Along it, the static permittivity with the cell held is 5.1, and the stiffness against stretching is 98 GPa. A shear thickness vibration's k² is up to 3.5%, with the normal along [110]. Its motion is along (x, y, z) = (0.00, 0.00, 1.00), with an e of 0.23 C/m² in size and a stiffness at zero field of 31.0 GPa. The static permittivity along that normal is 5.1.", "In a film that its substrate holds in the plane, the transverse coefficient e₃₁,f, which is the charge on its faces for a stretch in the plane, is up to 0.23 C/m² in size, with the film's normal along (x, y, z) = (0.54, 0.54, 0.65). With that normal, e₃₁,f is −0.23 C/m² for a stretch along (x, y, z) = (0.71, −0.71, 0.00), against −0.21 for one across that. Of the −0.23, +0.14 comes from the electrons with the atoms held, and −0.37 from the atoms' shifts, to which the vibration at 849 cm⁻¹ (82% O and 12% Al, by kinetic energy) gives −0.28. The harvesting figure e₃₁,f²/ε is up to 1.2 GPa, with the normal along (x, y, z) = (0.54, 0.54, 0.64), where the film's relative permittivity is 5.2.", "In size, the largest longitudinal d is 4.2 pC/N, along [111]. The largest voltage coefficient g of a plate with electrodes on its faces, which is d over the free crystal's permittivity, both along its normal, is 89.7 mV m/N, along [111]. The largest shear coefficient of any cut is 7.3 pC/N in size, with the field along [001], and the shear in the plane normal to the field. The crystal isn't polar, so an equal pressure on all sides gives no polarisation."]}, "run_times": {"this_property": ["r²SCAN DFPT Γ-point phonons, permittivity and Born charges with their ground state (46 atoms, 3×3×3 k-mesh, further k-points of its own for the field's response): 4.3 min on 16 vCPUs (Intel Xeon).", "r²SCAN single point with Berry-phase polarisation (46 atoms, 3×3×3 k-mesh): 36 s on 4 vCPUs (Intel Xeon).", "r²SCAN single point with Berry-phase polarisation, 2 runs (46 atoms, 3×3×3 k-mesh): 23 to 33 s each on 16 vCPUs (Intel Xeon).", "Together these used 87 vCPU-minutes."]}}